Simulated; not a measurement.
{"formula": "YbNi4B", "space_group": "P6/mmm", "property": "a calculation that gave no result", "of": {"calculation": "small strains"}, "method": {"name": "small strains, for the crystal as relaxed in r²SCAN", "program": "The DFT code for the ground state"}, "notes": ["The remaining notes are on the crystal's structure and ground state.", "r²SCAN binds trivalent Yb too weakly, by about 0.6 eV for each Yb atom beyond its usual error, and divalent YbCl₂ by 0.4, in our tests against measurement. It also puts Yb's filled 4f levels too high, which narrows the gap of a compound of divalent Yb or closes it.", "r²SCAN can give a metal moments that are too large, or that the real one lacks, and can choose the wrong order."], "caution": "The crystal's structure or ground state is in some doubt; see the notes after the results.", "structure": {"cell": {"a": 4.937, "c": 6.828}, "sites": [["Yb", "1a", 0, 0, 0], ["Yb", "1b", 0, 0, 0.5], ["Ni", "2c", "1/3", "2/3", 0], ["Ni", "6i", 0.5, 0, 0.2923], ["B", "2d", "1/3", "2/3", 0.5]], "relaxed_in": "r²SCAN", "starting_structure": "a calculated one from the Materials Project"}, "ground_state": {"method": "r²SCAN", "program": "dft", "energy_above_hull_meV_per_atom": 0, "magnetic_order": "antiferromagnetic"}, "notes_on_the_results": {"notes": ["A strained cell's electrons did not reach self-consistency.", "The remaining notes are on the crystal's structure and ground state.", "A further run with spin–orbit coupling ended with markedly other moments than the ground state's, which may or may not be the coupling's doing."]}, "run_times": {"this_calculation": ["r²SCAN relaxation in a fixed cell for the elastic constants, with its SCF unconverged, 10 runs (24 atoms, 480 k-points, spin-polarised): 8.2 to 22 min each on 16 vCPUs (AMD EPYC), summing to 2.1 h."]}}